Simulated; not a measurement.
{"film": "amorphous CaMgSi₂O₆", "guest": "Pb", "method": "Plane-wave PAW DFT in our DFT code, at Γ, in fixed periodic cells with one added atom of the guest. Many starts were proposed by a learned potential, and r²SCAN found every structure here, with a cutoff of 330 eV, coarse grids and a held total spin. Energies are single points at those structures, with a free spin and the program's search for lower electronic states, in r²SCAN, r²SCAN+rVV10 and PBEsol at 570 eV, and in HSE06 and DD-PBE0 at 510 eV. (The cutoffs are smooth, and the program's warnings quote their upper ends, 10% higher.) Another method may prefer another site, spin or path than r²SCAN's. DD-PBE0 is PBE0 with 1/ε∞ of exact exchange, here 0.38. A full shell with a wide gap was tested for a magnetic state only in r²SCAN. There is no spin–orbit coupling, and no thermal or zero-point term. A cell's highest filled and lowest empty Kohn–Sham levels are given where they lie at the guest, shifted for its images, which can put them outside the gap.", "cells": "The film is modelled by 6 periodic cells, with no surface, which were chosen from 8 for a low energy, a wide gap and few dangling bonds. First the learned potential PET-MAD-S 1.6 quenched them from the melt at a median rate of about 70 K/ps, with springs to keep hot anions from pairing. r²SCAN, in an earlier build of our DFT code, then aged each by keeping whichever of over 100 local disturbances lowered it, and r²SCAN+rVV10 relaxed it to zero stress. This record uses 2 of them.", "check_against_measurements": "We found no measured energy of solution or charge level to check these against. Ten ions' bonds in silica, two silicate glasses and As₂Se₃ were a mean of 3.7% from those in X-ray absorption, and mostly too long, which missed our mark of 3%. The measured ions have compensating charges nearby, which these lack, and six are in a glass of another composition.", "known_errors": "Cells scatter by a median 0.14 eV, and in 10 trials another seed's first search moved the stablest energy by a mean of 0.15 eV (each about 6% of a typical one), and at worst by 0.65 eV. In cells four times as large, 9 energies at charge +1 moved by a mean of 0.02 eV (about 1%), 16 at +2 by 0.10 eV (2%), and 10 at higher charges by 0.25 eV (5%), and at worst by 0.53 eV. About a tenth of charged sites have a potential that is centred away from the guest, and can be further off. VASP's r²SCAN, at the same structures, differed from 21 energies of solution by a mean of 0.04 eV (1.5%). A search twice as hard found a site over 0.1 eV lower for 16 of 81 charges, and ended that much higher for 3. Real films have rarer and deeper sites, and other defects, than a few small cells do, and their density may differ.", "film_alone": {"atoms_in_a_cell": {"Ca": 11, "Mg": 11, "O": 66, "Si": 22}, "density_g_per_cm3": 2.88, "r²SCAN_permittivity_at_Γ_as_a_median_of_three_cells": {"static": 7.91, "optical": 2.63}, "gap_at_Γ_eV": {"r²SCAN": 4.8, "r²SCAN+rVV10": 4.7, "PBEsol": 4.13, "HSE06": 5.9, "DD-PBE0": 7.95}}, "definitions": "An energy of solution is that of moving one atom from its own crystal (fcc Pb, relaxed in each semilocal method on a dense mesh), or from the vacuum, to the lowest site found in a cell. Any electrons go to or from the middle of that method's gap. A real contact sets another Fermi level, and each eV higher adds the charge × 1 eV, so a negative energy needn't mean that the metal dissolves. A charge is the whole cell's, and needn't be the guest's oxidation state. Its images are corrected by Kumagai and Oba's scheme. Charges from 0 to +4 were tried. A learned potential relaxed over 100 starts in a cell, in its voids and its bonds, and at each charge r²SCAN relaxed the lowest few and some others. In cell 1 r²SCAN also started from low sites found there for In, Ca and Sr. In cell 2 r²SCAN also started from low sites found there for Zr and Pt. The guest replaces no atom, so a slow reaction with the film could end lower. A charge has values only if r²SCAN leaves no loose electron, hole or spin in the film in at least half of the cells, though the film's own bonds may take up or give a pair of electrons. A level under 0 or over the gap lies in a band. Two of the film's atoms count as bonded up to 0.33 Å over their covalent radii's sum, unless both are Si, Ge, B or P and they share two or more N, O or C neighbours. A bond is listed as broken or made only if their distance also changes by over 0.5 Å, and a metal's contacts with metals, Si or Ge aren't listed.", "references'_moments_μB": {"the_free_atom": 2.0}, "methods_agree_on": {"the_sign_from_its_crystal": false, "the_sign_from_the_free_atom": true}, "doubts": ["Some of these results are doubtful; see the notes after them."], "notes_on_the_results": {"doubts": ["At charge +1 in cell 2, in r²SCAN, r²SCAN+rVV10, PBEsol, HSE06 and DD-PBE0, an electron lies in the film, away from the guest.", "At charge +1 in cell 2, the program questions the state or energy in HSE06 and DD-PBE0 (gap_may_close).", "At charge +1, the cells' sites rank quite differently in DD-PBE0 than in r²SCAN, so the mean there is probably too high, and its levels unsure.", "At charge +3 in cell 2, in r²SCAN, r²SCAN+rVV10, PBEsol and HSE06, a hole lies in the film, or in a new bond between its anions.", "At charge +3 in cell 2, in DD-PBE0, much of the spin lies in the film, away from the guest."]}, "run_times": ["the guest's starting places, by geometry alone, 2 runs: 9 to 11 s each on 4 vCPUs (AMD EPYC 9755).", "relaxations with a learned potential, and not DFT, 20 runs (111 atoms): 7 to 36 s each on one shared H100.", "relaxations at each charge, in r²SCAN at the searches' cutoff, in our DFT code, 2 runs (111 atoms): 108 to 156 s each on one H100.", "relaxations at each charge, in r²SCAN at the searches' cutoff, in our DFT code, 12 runs (111 atoms): 151 to 856 s each on 4 vCPUs (AMD EPYC 9755).", "relaxations of the film with the guest taken out, in r²SCAN at the searches' cutoff, in our DFT code, 6 runs (110 atoms): 151 to 668 s each on 4 vCPUs (AMD EPYC 9755).", "single points in r²SCAN, with the search for lower states, in our DFT code, 6 runs (110 atoms): 104 to 327 s each on 8 vCPUs (AMD EPYC 9755).", "single points in r²SCAN, then r²SCAN+rVV10, then PBEsol, with the search for lower states, in our DFT code, 12 runs (110 to 111 atoms): 50 to 417 s each on 8 vCPUs (AMD EPYC, AMD EPYC 9755, Intel Xeon).", "single points in HSE06, then DD-PBE0, with the search for lower states, in our DFT code, 2 runs (110 atoms): 20 to 23 s each on one H200.", "single points in HSE06, then DD-PBE0, with the search for lower states, in our DFT code, 10 runs (111 atoms): 17 to 39 s each on one H100.", "the free atom in r²SCAN, in our DFT code (1 atoms): 520 s on 8 vCPUs (AMD EPYC).", "the free atom in r²SCAN+rVV10, in our DFT code (1 atoms): 533 s on 8 vCPUs (AMD EPYC).", "the free atom in PBEsol, in our DFT code (1 atoms): 472 s on 8 vCPUs (AMD EPYC).", "the free atom in HSE06, in our DFT code (1 atoms): 110 s on 8 vCPUs (AMD EPYC).", "the free atom in DD-PBE0, in our DFT code (1 atoms): 122 s on 8 vCPUs (AMD EPYC 9755).", "the guest's own crystal, relaxed in r²SCAN, in our DFT code (1 atoms): 16 s on 8 vCPUs (AMD EPYC).", "the guest's own crystal, relaxed in r²SCAN+rVV10, in our DFT code (1 atoms): 16 s on 8 vCPUs (AMD EPYC).", "the guest's own crystal, relaxed in PBEsol, in our DFT code (1 atoms): 12 s on 8 vCPUs (AMD EPYC)."]}